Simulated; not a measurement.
{"formula": "HfTaCN", "space_group": "R3m", "property": "Bader charges", "method": {"name": "r²SCAN, with Bader's analysis of the density", "program": "our DFT code", "known_error": "In our tests on over 100 crystals, our DFT code's and VASP's mean charges of an element differed by 0.01 e in the median, and by about 0.3 e at most, in perchlorates, where our DFT code's match a calculation with all the electrons."}, "notes": ["A Bader charge is not an oxidation state: in a salt it's usually smaller, and in an alloy it also counts how the atoms share the space.", "Our own script averages the atoms' charges, and gives any maximum of the density on a bond between two like atoms of a non-metal or metalloid to those atoms.", "Electrons between the atoms, as in an electride, count as an atom's unless the density has a maximum there.", "The values leave out spin–orbit coupling."], "structure": {"cell": {"a": 3.18, "c": 15.665}, "sites": [["Hf", "3a", 0, 0, 0], ["Ta", "3a", 0, 0, 0.4933], ["C", "3a", 0, 0, 0.7495], ["N", "3a", 0, 0, 0.245]], "relaxed_in": "r²SCAN", "starting_structure": "a calculated one from the Materials Project"}, "values": {"mean_charges_e": {"Hf": 2.05, "Ta": 1.99, "C": -2.15, "N": -1.89}, "mean_basin_volumes_Å3": {"Hf": 10.8, "Ta": 11.1, "C": 12.0, "N": 11.8}}, "ground_state": {"method": "r²SCAN", "program": "our DFT code", "energy_above_hull_meV_per_atom": 65, "magnetic_order": "none"}, "run_times": {"this_property": ["Our DFT code, r²SCAN single point with Bader charges (4 atoms, 5,324 k-points): 30 s on 4 vCPUs (AMD EPYC)."]}}